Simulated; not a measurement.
{"material": "5 layers of H-MoTe₂, stacked as AbA BcB CaC BcB AbA", "series": ["5 layers of H-MoTe₂: the stacking changes"], "method": "Plane-wave PAW DFT in VASP, with static nuclei and a dipole correction, for a free-standing stack. It's relaxed in r²SCAN+rVV10 at 380 eV and 12×12 k-points, and again in each of rev-vdW-DF2, optB86b-vdW and LDA, on that method's own lattice. The lattice is the lone layer's. HSE06-D3(BJ) gives single points on the r²SCAN+rVV10 structures, at 350 eV and 6×6 k-points. Levels are generalised Kohn–Sham ones, on the mesh and the lines of symmetry, or for HSE06 on its mesh and at the main method's edges and valleys. Spin–orbit coupling is left out unless it's named, and starts with spin were tried in r²SCAN+rVV10. Each layer's type of structure is assumed, and it may never have been made in that form. The stacking is chosen, and keeps its threefold symmetry. It needn't be the lowest. The FFT grids are set by hand, so that compared runs share them, and VASP warns wherever one is under its accurate size.", "definitions": "A stacking's letters are its planes' sites from the bottom, with capitals for the anions and a space between layers. Two layers are parallel if the sites run the same way from the first plane of each to its second. The binding energy is against the layers alone on the same lattice, per area of one interface, and a spacing is between the facing planes of atoms. The potential's step is the electrostatic potential in the vacuum above less that below, and so is positive where the dipole points up. An electron's vacuum level is that much higher below than above. The polarisation is the dipole per area, which is ε₀ times the step. The moved electrons are those that cross the middle of a gap as the layers are put together.", "known_errors": ["Against measurements, r²SCAN+rVV10's mean absolute error, as a share of their mean, is 16% for the steps of BN's and four dichalcogenides' parallel stacks of 2 to 6 layers (chiefly Wang et al., arXiv:2108.07659, and Cao et al., arXiv:2407.20303; 14 values, mostly too low; 18% in changes between like cases, with 13 of 16 the right way; mark met); 0.3% for hexagonal layers' lattice constants, against their bulk crystals' (11 values, mostly too high; 2.2% in changes between like cases, with 53 of 53 the right way; mark met); 1.6% for the distances between layers' middles, against their bulk crystals' (13 values, mostly too high; 3.4% in changes between like cases, with 67 of 67 the right way; mark met). The marks are our own, and were set beforehand.", "r²SCAN+rVV10's steps are 10% off measured ones in bilayers and 20% in thicker stacks, for BN and dichalcogenides. It puts MoS₂'s above those of WS₂, MoSe₂ and WSe₂, where the one study of all four puts it lowest.", "The LDA has no long-range dispersion. Its binding energies in an early sample of bilayers differ from r²SCAN+rVV10's by 34% (144 cases, mostly below, and 50% at worst).", "Band edges and gaps weren't checked against measurements. These methods' gaps, HSE06's included, are usually under a free layer's quasiparticle gap."], "layers": [{"layer": "H-MoTe₂", "structure": "trigonal prismatic (H)", "r²SCAN+rVV10": {"own_lattice_constant_A": 3.536, "strain_percent": 0.0, "size_of_its_own_step_V": 0.0}}], "each_layer_against_the_one_below": ["parallel", "parallel", "parallel", "parallel"], "lattice_constant_A": {"r²SCAN+rVV10": 3.536, "LDA": 3.465}, "spacings_from_the_bottom_A": {"r²SCAN+rVV10": [3.566, 3.56, 3.56, 3.566], "LDA": [3.331, 3.339, 3.339, 3.331]}, "potential's_step_mV": {"r²SCAN+rVV10": 0.0, "LDA": 0.0, "HSE06-D3(BJ)": 0.0}, "methods_agree_on_its_sign": "too small to tell", "polarisation_pC_per_m": {"r²SCAN+rVV10": 0.0, "LDA": 0.0, "HSE06-D3(BJ)": 0.0}, "rise_of_the_mean_potential_at_the_atoms_from_each_layer_to_the_next_mV": {"r²SCAN+rVV10": [-45.0, -50.2, 50.2, 45.0], "LDA": [-54.7, -63.4, 63.4, 54.7], "HSE06": [-43.6, -50.7, 50.7, 43.6]}, "electrons_moved_up_across_each_gap_1e12_per_cm2": {"r²SCAN+rVV10": [1.45, 1.57, -1.57, -1.45]}, "gap_eV": {"r²SCAN+rVV10": 0.992, "LDA": 0.76, "HSE06": 1.326}, "valence_and_conduction_edges_against_the_vacuum_above_eV": {"r²SCAN+rVV10": [-4.914, -3.923], "LDA": [-4.901, -4.141], "HSE06": [-5.066, -3.74]}, "their_places": {"r²SCAN+rVV10": ["Γ, with 3%, 24%, 48%, 24% and 3% on the layers from the bottom", "0.60 of the way from Γ to K, with 14%, 24%, 22%, 24% and 14% on the layers from the bottom"], "HSE06": ["Γ, with 3%, 24%, 47%, 24% and 3% on the layers from the bottom", "0.60 of the way from Γ to K, with 14%, 25%, 23%, 25% and 14% on the layers from the bottom"]}, "r²SCAN+rVV10_structure": {"cell_A": [[3.0624, -1.7681, 0.0], [3.0624, 1.7681, 0.0], [0.0, 0.0, 45.0]], "fractional_positions": {"Te": "0.0000 0.0000 0.1418; 0.0000 0.0000 0.2217; 0.3333 0.3333 0.3010; 0.3333 0.3333 0.3809; 0.6667 0.6667 0.4600; 0.6667 0.6667 0.5400; 0.3333 0.3333 0.6191; 0.3333 0.3333 0.6990; 0.0000 0.0000 0.7783; 0.0000 0.0000 0.8582", "Mo": "0.3333 0.3333 0.1817; 0.6667 0.6667 0.3409; 0.0000 0.0000 0.5000; 0.6667 0.6667 0.6591; 0.3333 0.3333 0.8183"}}, "run_times": ["r²SCAN+rVV10 relaxation in VASP, 3 runs (3 atoms): 48 to 163 s each on 8 vCPUs (AMD EPYC, Intel Xeon).", "r²SCAN+rVV10 relaxation in VASP (15 atoms): 892 s on 16 vCPUs (AMD EPYC).", "r²SCAN+rVV10 single point and bands in VASP (15 atoms): 308 s on 32 vCPUs (Intel Xeon).", "rev-vdW-DF2 relaxation in VASP, 2 runs (3 atoms): 57 to 74 s each on 8 vCPUs (AMD EPYC).", "rev-vdW-DF2 relaxation in VASP (15 atoms): 856 s on 16 vCPUs (AMD EPYC).", "rev-vdW-DF2 single point and bands in VASP (15 atoms): 270 s on 16 vCPUs (AMD EPYC).", "rev-vdW-DF2 single point and bands with spin–orbit coupling in VASP (15 atoms): 1,000 s on 32 vCPUs (AMD EPYC).", "optB86b-vdW relaxation in VASP, 2 runs (3 atoms): 52 to 81 s each on 8 vCPUs (AMD EPYC).", "optB86b-vdW relaxation in VASP (15 atoms): 392 s on 16 vCPUs (AMD EPYC).", "optB86b-vdW single point and bands in VASP (15 atoms): 325 s on 16 vCPUs (AMD EPYC).", "LDA relaxation in VASP, 2 runs (3 atoms): 38 to 40 s each on 8 vCPUs (AMD EPYC).", "LDA relaxation in VASP (15 atoms): 388 s on 16 vCPUs (AMD EPYC).", "LDA single point and bands in VASP (15 atoms): 224 s on 16 vCPUs (AMD EPYC).", "r²SCAN+rVV10 single points with spin in VASP (15 atoms): 1,956 s on 16 vCPUs (AMD EPYC).", "r²SCAN+rVV10 single points of the layers, together and alone, in VASP (15 atoms): 745 s on 16 vCPUs (AMD EPYC).", "HSE06-D3(BJ) single point in VASP (15 atoms): 2,899 s on 32 vCPUs (AMD EPYC)."]}